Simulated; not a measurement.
{"formula": "Cs2HgCl4", "space_group": "Pnma", "property": "relaxed structure and ground state", "method": {"name": "r²SCAN+D4", "program": "dft", "in_general": "The crystal is relaxed with density functional theory in a plane-wave PAW code, using r²SCAN+D4, with spin. That is r²SCAN, a meta-GGA functional, with the D4 correction for dispersion forces. DFT starts from a learned potential's guess (PET-MAD or PET-OMat) where that lies near the starting structure, and from the starting structure too where the guess goes far. A few collinear magnetic orders are tried wherever a moment survives, and the relaxation keeps the starting symmetry unless such an order lowers it. All this is at 0 K, for perfectly ordered crystals, without zero-point energy, spin–orbit coupling or a Hubbard U. D4 adds an attraction between pairs of atoms, whose strength goes by their elements, their numbers of neighbours and their estimated charges, and a term for triples. For many elements the pairs' strength can change abruptly with the number of neighbours, which put steps of up to 40 meV per atom in the energies of their measured crystals as we scaled the cells. Such steps turned up with Be, Na, Mg, K, Ca, Cr, Mn, Fe, Co, Ni, Rb, Sr, Tc, Ru, Pd, In, Sn, Cs, Ba, Eu, Re, Os, Tl and Pb, though seldom with some of them. Smaller ones, of up to about 7 meV per atom, also turned up with some of the other elements, most often Mo and W."}, "notes": ["The dispersion term of r²SCAN+D4 can change abruptly with an atom's number of neighbours. As we scaled measured crystals' cells, this put steps of up to 5 meV per atom in the energies of some with Cs. We didn't check this crystal or its elements' references for such a step. One could make its cell and energy wrong."], "structure": {"cell": {"a": 9.912, "b": 7.504, "c": 13.446}, "sites": [["Cs", "4c", 0.0177, 0.25, 0.1753], ["Cs", "4c", 0.3849, 0.25, 0.9207], ["Hg", "4c", 0.2884, 0.25, 0.5759], ["Cl", "4c", 0.0355, 0.25, 0.9101], ["Cl", "4c", 0.1793, 0.25, 0.4052], ["Cl", "8d", 0.1738, 0.5144, 0.6527]], "relaxed_in": "r²SCAN+D4", "starting_structure": "a calculated one from the Materials Project", "before_relaxation": {"space_group": "Pnma", "cell": {"a": 9.948, "b": 7.573, "c": 13.672}, "sites": [["Cs", "4c", 0.0157, 0.25, 0.1773], ["Cs", "4c", 0.3851, 0.25, 0.9252], ["Hg", "4c", 0.2881, 0.25, 0.5756], ["Cl", "4c", 0.0354, 0.25, 0.9144], ["Cl", "4c", 0.1788, 0.25, 0.4069], ["Cl", "8d", 0.1754, 0.5139, 0.6519]]}}, "values": {"volume_Å3_per_atom": 35.72, "density_g_per_cm3": 4.04, "formation_energy_eV_per_atom": -1.706, "band_gap_eV": 3.42, "least_direct_gap_eV": 3.42, "magnetic_order": "none"}, "notes_on_the_results": {"notes": ["Relaxed Cs₂HgCl₄: space group Pnma, 28 atoms in the primitive cell, 35.72 Å³ per atom, 4.04 g/cm³", "Neighbours: Cs1 has 9 Cl at 3.48 to 3.96 Å. Cs2 has 8 Cl at 3.47 to 3.81 Å. Hg has 4 Cl (1 at 2.46, 2 at 2.51 and 1 at 2.54 Å) [HgCl₄ tetrahedron, angles 100 to 120°]. Cl1 has 1 Hg at 2.46 Å and 4 Cs (1 at 3.47, 1 at 3.57 and 2 at 3.96 Å). Cl2 has 1 Hg at 2.54 Å and 5 Cs at 3.48 to 3.81 Å. Cl3 has 1 Hg at 2.51 Å and 4 Cs at 3.48 to 3.63 Å. The shortest Cs–Hg distance is 4.00 Å.", "Formation energy: −1.706 eV per atom, from bcc Cs (space group Im-3m), solid Hg (space group R-3m) and Cl₂ molecules.", "Magnetism: no moments survive from a start with parallel spins.", "Band gap (r²SCAN+D4): 3.42 eV, direct, at Γ."]}, "run_times": {"this_calculation": ["The learned potential PET-MAD, first guess at the structure, which DFT may not use (28 atoms): 12 s on 4 vCPUs (AMD EPYC).", "r²SCAN+D4 single point (28 atoms, 12 k-points, spin-polarised): 1.7 min on 4 vCPUs (Intel Xeon).", "r²SCAN+D4 relaxation, 2 runs (28 atoms): 19 s (12 k-points, 6 steps) and 29 s (54 k-points, 2 steps) on 16 vCPUs (Intel Xeon).", "r²SCAN+D4 single point with band energies (28 atoms, 12 k-points, bands at 28 k-points): 18 s on 16 vCPUs (Intel Xeon).", "r²SCAN+D4 single point with band energies (28 atoms, 12 k-points, bands at 4 k-points): 40 s on 4 vCPUs (Intel Xeon).", "Together these used 28 vCPU-minutes."]}}